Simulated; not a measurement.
{"material": "ZrPd₃ on Si(110)", "family": "metallic compounds on silicon and germanium", "design": {"semiconductor": "Si", "face": "(110)", "contact": "ZrPd3"}, "name": "ZrPd₃ on Si(110)", "semiconductor": "Si", "semiconductor_face": "(110)", "contact": "ZrPd3", "contact_structure": "relaxed from COD 1523504", "contact_space_group": "P6_3/mmc", "spin": "none, so any magnetic order is left out", "terminating_element": null, "segregated_element": null, "method": "Periodic cells of alternating semiconductor and contact, each with two interfaces and its own orientation of the contact, which takes the strain. The learned potential PET-MAD chose each cell's endings and arrangement. Our DFT code then relaxed all but the semiconductor's middle in r²SCAN (PAW, 480 eV). A barrier joins r²SCAN's Fermi level to the bulk's HSE06 band edges through the electrostatic potential in that middle, with spin–orbit coupling in the valence edge. It and the interface energy are means of the cell's two interfaces. The interface energy is against the bulk semiconductor and the strained contact, whose strain energy is the learned potential's, at the chemical potentials given, which are in the middle of any range that is left free, and against the pure element for any added atoms. That with no reservoir has each cell at the potentials that favour it least, of those that the two crystals allow. A relaxation has settled once its forces are under 0.12 eV/Å and the next step promises under 0.03 eV, or once they are under 0.35 eV/Å and two steps have gained under 0.03 eV.", "check_against_measurements": {"summary": "This method failed its comparison with measurements on such contacts. Against published barriers of 12 compound contacts on Si and Ge, half of them sputtered nitrides and most with one reading, it was 0.30 eV off (root mean square). The difference between two contacts was 0.36 eV off, which is worse than the 0.26 eV of predicting none, and had the right sign in only 7 of 18 pairs that differ by 0.2 eV or more. Three of the nitrides, including the worst miss, had an amorphous layer at the interface, which the calculation lacks, but it fails without them too. SiGe and interface energies are unchecked. So these values are this method's, and aren't known to be a real contact's.", "properties": {}}, "notes": ["every interface is clean and at 0 K; the search lets the outer 3 to 4 Å of each crystal mix, which for a reactive metal can take up most or all of the contact, as that may be only 11 Å thick", "the search is short and can miss the lowest arrangement, and the barriers have no image lowering or band bending", "the k-mesh is shifted to leave out the zone's centre, so states at a band's very edge aren't sampled; a negative barrier means that the Fermi level lies in the band, and its size is rough", "VASP supplied the band edges' small steps from the k-mesh to the true extrema, and the spin–orbit shift"], "caution": "Some of these results are doubtful; see the notes after them.", "electron_barrier_eV": 0.53, "hole_barrier_eV": 0.58, "hse06_band_gap_eV": 1.12, "interface_energy_J_per_m2": 0.74, "interface_energy_with_no_reservoir_J_per_m2": 1.1, "values_are": "means over the cells", "cells_without_a_result": 0, "barrier_standard_error_eV": 0.1, "barrier_standard_error_is": "from the 0.14 eV by which such a contact's cells usually scatter", "chemical_potentials_against_the_elements_eV": {"Si": 0.0, "Zr": -1.72, "Pd": -0.57}, "cells": [{"contact_face": "(10-10)", "contact_strains_percent": [3.6, -3.6], "area_angstrom2": 104.6, "formula": "Pd64Si130Zr17", "electron_barrier_eV": 0.61, "hole_barrier_eV": 0.5, "interface_energy_J_per_m2": 0.61, "k_mesh": [6, 2, 1], "largest_force_eV_per_angstrom": 0.06, "relaxation_settled": true, "thickest_mixed_layer_angstrom": 2.5, "contact_atoms": 81, "contact_atoms_over_3.6_angstrom_from_the_semiconductors": 30, "structure_from_the_learned_potential": {"lattice_angstrom": [[0.0, 5.44, 0.0], [-19.232, 0.0, 0.0], [0.844, -0.893, 36.585]], "species": ["Zr", "Zr", "Zr", "Zr", "Pd", "Pd", "Pd", "Pd", "Pd", "Pd", "Pd", "Pd", "Zr", "Pd", "Zr", "Pd", "Pd", "Pd", "Si", "Si", "Pd", "Pd", "Pd", "Pd", "Si", "Si", "Pd", "Zr", "Si", "Si", "Si", "Si", "Si", "Pd", "Pd", "Si", "Pd", "Pd", "Pd", "Si", "Si", "Si", "Si", "Si", "Si", "Si", "Si", "Si", "Si", "Si", "Si", "Si", "Si", "Si", "Si", "Si", "Si", "Si", "Si", "Si", "Si", "Si", "Si", "Si", "Si", "Si", "Si", "Si", "Si", "Si", "Si", "Si", "Si", "Si", "Si", "Si", "Si", "Si", "Si", "Si", "Si", "Si", "Si", "Si", "Si", "Si", "Si", "Si", "Si", "Si", "Si", "Si", "Si", "Si", "Si", "Si", "Si", "Si", "Si", "Si", "Si", "Si", "Si", "Si", "Si", "Si", "Si", "Si", "Si", "Si", "Si", "Si", "Si", "Si", "Si", "Si", "Si", "Si", "Si", "Si", "Si", "Si", "Si", "Si", "Si", "Si", "Si", "Si", "Si", "Si", "Si", "Si", "Si", "Si", "Si", "Si", "Si", "Si", "Si", "Si", "Si", "Si", "Si", "Si", "Si", "Si", "Si", "Si", "Si", "Si", "Pd", "Pd", "Si", "Pd", "Si", "Pd", "Pd", "Si", "Pd", "Si", "Pd", "Si", "Si", "Pd", "Si", "Pd", "Pd", "Pd", "Pd", "Si", "Si", "Pd", "Pd", "Zr", "Zr", "Pd", "Pd", "Pd", "Pd", "Zr", "Zr", "Pd", "Pd", "Pd", "Zr", "Zr", "Pd", "Pd", "Pd", "Pd", "Pd", "Zr", "Zr", "Pd", "Pd", "Pd", "Pd", "Pd", "Pd", "Pd", "Pd", "Pd", "Pd", "Pd", "Pd", "Zr", "Zr", "Pd", "Pd", "Pd", "Pd"], "cartesian_positions_angstrom": [[-12.486, 2.517, -15.844], [-17.484, 2.38, -15.9], [-7.678, 2.474, -15.982], [-2.95, 2.53, -16.032], [-7.744, 5.229, -15.928], [-17.411, 5.172, -15.831], [-3.01, 5.221, -15.902], [-12.675, 5.258, -15.655], [-10.173, 3.981, -15.07], [-0.684, 1.036, -14.981], [-0.524, 3.759, -14.925], [-10.059, 1.208, -14.972], [-5.402, 5.169, -14.216], [-5.223, 2.414, -14.179], [-15.133, 0.626, -13.987], [-14.235, 3.388, -13.896], [-16.992, 3.591, -13.636], [-7.835, 3.77, -13.6], [-2.859, 1.023, -13.621], [-12.122, 4.383, -13.407], [-7.648, 1.057, -13.334], [-2.898, 3.991, -13.345], [-12.382, 1.374, -13.207], [-17.798, 0.866, -13.196], [-10.209, 2.674, -13.027], [-0.69, 5.0, -12.82], [-1.177, 1.93, -12.206], [-9.909, 5.47, -12.091], [-6.352, 2.375, -11.832], [-16.487, 2.215, -11.698], [-14.05, 2.378, -11.669], [-16.256, 4.862, -11.657], [-6.902, 4.79, -11.647], [-4.009, 1.897, -11.559], [-13.796, 4.955, -11.519], [-4.457, 4.351, -11.566], [-8.736, 2.911, -11.168], [-18.492, 3.868, -11.312], [-11.652, 3.187, -11.085], [-1.889, 1.421, -9.909], [-11.587, 5.248, -9.71], [-19.188, 0.022, -9.727], [-9.685, 1.357, -9.62], [-13.376, 1.38, -9.596], [-5.792, 1.429, -9.611], [-3.849, 0.061, -9.611], [-17.307, 1.477, -9.577], [-7.735, 5.426, -9.547], [-15.39, 0.059, -9.507], [-1.897, 2.71, -7.855], [-0.015, 4.14, -7.746], [-9.64, 2.671, -7.662], [-5.741, 2.769, -7.691], [-11.524, 4.072, -7.672], [-15.37, 4.068, -7.659], [-13.443, 2.723, -7.651], [-3.804, 4.095, -7.708], [-7.704, 4.027, -7.67], [-17.327, 2.794, -7.653], [-13.457, 1.35, -5.751], [-9.611, 1.337, -5.739], [-5.754, 1.358, -5.787], [-1.916, 1.404, -5.834], [-17.322, 1.365, -5.775], [-11.535, -0.003, -5.755], [-7.686, -0.007, -5.771], [-3.817, 0.007, -5.778], [-0.022, 0.009, -5.78], [-15.389, 0.011, -5.757], [-11.539, 4.08, -3.846], [-7.693, 4.08, -3.846], [-3.846, 4.08, -3.846], [0.0, 4.08, -3.846], [-15.386, 4.08, -3.846], [-9.616, 2.72, -3.846], [-5.77, 2.72, -3.846], [-1.923, 2.72, -3.846], [-17.309, 2.72, -3.846], [-13.462, 2.72, -3.846], [-9.616, 1.36, -1.923], [-5.77, 1.36, -1.923], [-1.923, 1.36, -1.923], [-17.309, 1.36, -1.923], [-13.462, 1.36, -1.923], [-7.693, 0.0, -1.923], [-3.846, 0.0, -1.923], [-19.232, 0.0, -1.923], [-15.386, 0.0, -1.923], [-11.539, 0.0, -1.923], [-7.693, 4.08, 0.0], [-3.846, 4.08, 0.0], [0.0, 4.08, 0.0], [-15.386, 4.08, 0.0], [-11.539, 4.08, 0.0], [-5.77, 2.72, 0.0], [-1.923, 2.72, 0.0], [-17.309, 2.72, 0.0], [-13.462, 2.72, 0.0], [-9.616, 2.72, 0.0], [-5.77, 1.36, 1.923], [-1.923, 1.36, 1.923], [-17.309, 1.36, 1.923], [-13.462, 1.36, 1.923], [-9.616, 1.36, 1.923], [-3.846, 0.0, 1.923], [-19.232, 0.0, 1.923], [-15.386, 0.0, 1.923], [-11.539, 0.0, 1.923], [-7.693, 0.0, 1.923], [-3.846, 4.08, 3.846], [0.0, 4.08, 3.846], [-15.386, 4.08, 3.846], [-11.539, 4.08, 3.846], [-7.693, 4.08, 3.846], [-1.923, 2.72, 3.846], [-17.309, 2.72, 3.846], [-13.462, 2.72, 3.846], [-9.616, 2.72, 3.846], [-5.77, 2.72, 3.846], [-1.943, 1.379, 5.786], [-17.344, 1.362, 5.756], [-13.456, 1.342, 5.742], [-9.594, 1.323, 5.76], [-5.758, 1.387, 5.82], [-0.03, 0.012, 5.77], [-15.4, 0.025, 5.743], [-11.532, -0.025, 5.769], [-7.656, -0.019, 5.793], [-3.866, 0.002, 5.786], [-17.37, 2.783, 7.625], [-11.515, 3.998, 7.655], [-15.42, 4.05, 7.612], [-13.49, 2.697, 7.656], [-1.956, 2.793, 7.69], [-7.655, 4.014, 7.704], [-9.576, 2.672, 7.683], [-3.871, 4.133, 7.755], [-0.049, 4.163, 7.742], [-5.733, 2.649, 7.854], [-13.499, 1.178, 9.46], [-11.48, 5.447, 9.488], [-15.486, 5.347, 9.556], [-17.251, 1.493, 9.588], [-9.566, 1.358, 9.636], [-0.051, 0.212, 9.625], [-7.74, 5.278, 9.686], [-2.022, 1.635, 9.73], [-3.74, 5.402, 9.777], [-5.743, 1.25, 9.853], [-15.639, 3.283, 10.887], [-2.604, 3.675, 11.122], [-13.396, 2.654, 11.257], [-11.815, 4.449, 11.551], [-10.253, 2.565, 11.578], [-8.33, 3.899, 11.59], [-17.34, 5.089, 11.664], [-7.646, 1.548, 11.61], [-17.897, 2.407, 11.716], [-14.324, 5.263, 11.85], [-0.526, 4.788, 11.787], [-4.93, 2.2, 11.991], [-1.023, 2.334, 12.231], [-4.052, 4.26, 12.907], [-6.525, 4.48, 13.015], [-13.893, 1.727, 13.326], [-2.204, 0.398, 13.131], [-16.191, 2.969, 13.318], [-11.786, 0.475, 13.39], [-11.918, 3.173, 13.612], [-16.066, 0.432, 13.61], [-6.416, 1.408, 13.626], [-9.311, 4.444, 13.861], [-19.114, 4.029, 14.019], [-9.386, 1.728, 14.14], [-18.699, 1.273, 14.158], [-4.696, 2.924, 14.82], [-4.612, 0.224, 14.842], [-14.135, 0.228, 15.17], [-14.163, 2.994, 15.269], [-2.165, 4.238, 15.59], [-7.052, 4.375, 15.711], [-2.171, 1.558, 15.692], [-16.523, 1.571, 15.876], [-11.727, 1.675, 15.956], [-11.676, 4.415, 15.945], [-16.646, 4.269, 15.914], [-7.011, 1.658, 15.875], [-18.997, 2.834, 16.566], [-9.34, 3.017, 16.625], [-19.03, 0.136, 16.593], [-9.334, 0.321, 16.61], [-14.12, 1.633, 17.642], [-4.451, 1.578, 17.4], [-14.148, 4.342, 17.65], [-4.543, 4.296, 17.347], [-11.728, 0.287, 18.39], [-2.127, 0.191, 18.156], [-11.741, 3.026, 18.408], [-2.113, 2.946, 18.144], [-16.585, 0.187, 18.282], [-6.906, 0.246, 18.212], [-16.566, 2.916, 18.312], [-6.906, 3.0, 18.234], [-18.984, 1.532, 19.007], [-9.296, 1.66, 19.045], [-18.932, 4.238, 19.182], [-9.311, 4.4, 19.088], [-14.207, 2.968, 20.08], [-4.499, 2.979, 19.838], [-14.162, 0.227, 20.006], [-4.498, 0.208, 19.819]]}, "structure_relaxed_in_r2scan": {"lattice_angstrom": [[0.0, 5.44, 0.0], [-19.232, 0.0, 0.0], [0.875, -0.898, 36.528]], "species": ["Zr", "Zr", "Zr", "Zr", "Pd", "Pd", "Pd", "Pd", "Pd", "Pd", "Pd", "Pd", "Zr", "Pd", "Zr", "Pd", "Pd", "Pd", "Si", "Si", "Pd", "Pd", "Pd", "Pd", "Si", "Si", "Pd", "Zr", "Si", "Si", "Si", "Si", "Si", "Pd", "Pd", "Si", "Pd", "Pd", "Pd", "Si", "Si", "Si", "Si", "Si", "Si", "Si", "Si", "Si", "Si", "Si", "Si", "Si", "Si", "Si", "Si", "Si", "Si", "Si", "Si", "Si", "Si", "Si", "Si", "Si", "Si", "Si", "Si", "Si", "Si", "Si", "Si", "Si", "Si", "Si", "Si", "Si", "Si", "Si", "Si", "Si", "Si", "Si", "Si", "Si", "Si", "Si", "Si", "Si", "Si", "Si", "Si", "Si", "Si", "Si", "Si", "Si", "Si", "Si", "Si", "Si", "Si", "Si", "Si", "Si", "Si", "Si", "Si", "Si", "Si", "Si", "Si", "Si", "Si", "Si", "Si", "Si", "Si", "Si", "Si", "Si", "Si", "Si", "Si", "Si", "Si", "Si", "Si", "Si", "Si", "Si", "Si", "Si", "Si", "Si", "Si", "Si", "Si", "Si", "Si", "Si", "Si", "Si", "Si", "Si", "Si", "Si", "Si", "Si", "Si", "Si", "Pd", "Pd", "Si", "Pd", "Si", "Pd", "Pd", "Si", "Pd", "Si", "Pd", "Si", "Si", "Pd", "Si", "Pd", "Pd", "Pd", "Pd", "Si", "Si", "Pd", "Pd", "Zr", "Zr", "Pd", "Pd", "Pd", "Pd", "Zr", "Zr", "Pd", "Pd", "Pd", "Zr", "Zr", "Pd", "Pd", "Pd", "Pd", "Pd", "Zr", "Zr", "Pd", "Pd", "Pd", "Pd", "Pd", "Pd", "Pd", "Pd", "Pd", "Pd", "Pd", "Pd", "Zr", "Zr", "Pd", "Pd", "Pd", "Pd"], "cartesian_positions_angstrom": [[-12.525, 2.529, -15.843], [-17.521, 2.379, -15.877], [-7.706, 2.506, -15.986], [-2.981, 2.53, -15.978], [-7.785, 5.248, -15.936], [-17.455, 5.177, -15.812], [-3.057, 5.23, -15.884], [-12.67, 5.279, -15.666], [-10.201, 4.014, -15.032], [-0.712, 1.044, -14.941], [-0.548, 3.766, -14.914], [-10.07, 1.231, -14.95], [-5.419, 5.168, -14.165], [-5.243, 2.428, -14.171], [-15.154, 0.674, -13.918], [-14.197, 3.415, -13.874], [-16.962, 3.58, -13.642], [-7.874, 3.788, -13.598], [-2.854, 0.975, -13.536], [-12.123, 4.471, -13.408], [-7.647, 1.068, -13.362], [-2.913, 3.943, -13.357], [-12.352, 1.407, -13.187], [-17.788, 0.87, -13.18], [-10.203, 2.685, -13.018], [-0.745, 5.049, -12.842], [-1.178, 1.943, -12.142], [-9.88, 5.479, -12.091], [-6.398, 2.355, -11.799], [-16.507, 2.245, -11.654], [-14.058, 2.391, -11.648], [-16.237, 4.796, -11.643], [-6.912, 4.733, -11.631], [-4.039, 1.932, -11.567], [-13.81, 4.964, -11.491], [-4.482, 4.339, -11.557], [-8.764, 2.859, -11.174], [-18.531, 3.936, -11.397], [-11.622, 3.302, -11.102], [-1.916, 1.404, -9.886], [-11.579, 5.302, -9.69], [-19.211, 0.007, -9.725], [-9.636, 1.334, -9.588], [-13.409, 1.381, -9.58], [-5.759, 1.436, -9.589], [-3.857, 0.036, -9.595], [-17.297, 1.416, -9.576], [-7.677, 5.433, -9.53], [-15.382, 0.005, -9.487], [-1.901, 2.688, -7.844], [-0.022, 4.119, -7.752], [-9.632, 2.679, -7.663], [-5.73, 2.762, -7.673], [-11.523, 4.079, -7.684], [-15.371, 4.033, -7.641], [-13.436, 2.716, -7.646], [-3.797, 4.084, -7.692], [-7.688, 4.022, -7.666], [-17.33, 2.764, -7.673], [-13.456, 1.343, -5.749], [-9.613, 1.341, -5.742], [-5.749, 1.347, -5.782], [-1.913, 1.397, -5.825], [-17.328, 1.36, -5.778], [-11.533, -0.008, -5.758], [-7.687, -0.008, -5.774], [-3.811, 0.005, -5.774], [-0.021, -0.003, -5.787], [-15.391, 0.008, -5.762], [-11.539, 4.08, -3.846], [-7.693, 4.08, -3.846], [-3.846, 4.08, -3.846], [0.0, 4.08, -3.846], [-15.386, 4.08, -3.846], [-9.616, 2.72, -3.846], [-5.77, 2.72, -3.846], [-1.923, 2.72, -3.846], [-17.309, 2.72, -3.846], [-13.462, 2.72, -3.846], [-9.616, 1.36, -1.923], [-5.77, 1.36, -1.923], [-1.923, 1.36, -1.923], [-17.309, 1.36, -1.923], [-13.462, 1.36, -1.923], [-7.693, 0.0, -1.923], [-3.846, 0.0, -1.923], [-19.232, 0.0, -1.923], [-15.386, 0.0, -1.923], [-11.539, 0.0, -1.923], [-7.693, 4.08, 0.0], [-3.846, 4.08, 0.0], [0.0, 4.08, 0.0], [-15.386, 4.08, 0.0], [-11.539, 4.08, 0.0], [-5.77, 2.72, 0.0], [-1.923, 2.72, 0.0], [-17.309, 2.72, 0.0], [-13.462, 2.72, 0.0], [-9.616, 2.72, 0.0], [-5.77, 1.36, 1.923], [-1.923, 1.36, 1.923], [-17.309, 1.36, 1.923], [-13.462, 1.36, 1.923], [-9.616, 1.36, 1.923], [-3.846, 0.0, 1.923], [-19.232, 0.0, 1.923], [-15.386, 0.0, 1.923], [-11.539, 0.0, 1.923], [-7.693, 0.0, 1.923], [-3.846, 4.08, 3.846], [0.0, 4.08, 3.846], [-15.386, 4.08, 3.846], [-11.539, 4.08, 3.846], [-7.693, 4.08, 3.846], [-1.923, 2.72, 3.846], [-17.309, 2.72, 3.846], [-13.462, 2.72, 3.846], [-9.616, 2.72, 3.846], [-5.77, 2.72, 3.846], [-1.936, 1.371, 5.786], [-17.345, 1.369, 5.769], [-13.456, 1.335, 5.738], [-9.593, 1.314, 5.763], [-5.76, 1.376, 5.809], [-0.022, 0.006, 5.784], [-15.401, 0.025, 5.751], [-11.53, -0.032, 5.776], [-7.655, -0.026, 5.794], [-3.863, -0.003, 5.78], [-17.368, 2.776, 7.655], [-11.522, 3.971, 7.651], [-15.417, 4.05, 7.621], [-13.502, 2.679, 7.65], [-1.946, 2.775, 7.689], [-7.649, 4.002, 7.702], [-9.572, 2.658, 7.689], [-3.869, 4.106, 7.726], [-0.047, 4.163, 7.77], [-5.731, 2.627, 7.841], [-13.507, 1.172, 9.457], [-11.495, 5.416, 9.479], [-15.494, 5.355, 9.579], [-17.275, 1.469, 9.607], [-9.572, 1.295, 9.601], [-0.101, 0.194, 9.681], [-7.734, 5.248, 9.697], [-2.063, 1.641, 9.742], [-3.745, 5.367, 9.733], [-5.736, 1.212, 9.826], [-15.646, 3.296, 10.864], [-2.616, 3.705, 11.129], [-13.423, 2.66, 11.249], [-11.827, 4.442, 11.554], [-10.243, 2.575, 11.49], [-8.295, 3.866, 11.613], [-17.329, 5.066, 11.694], [-7.676, 1.522, 11.58], [-17.88, 2.536, 11.672], [-14.339, 5.24, 11.954], [-0.55, 4.843, 11.904], [-5.044, 2.442, 11.841], [-0.959, 2.408, 12.209], [-4.045, 4.373, 12.895], [-6.521, 4.585, 12.979], [-13.856, 1.727, 13.318], [-2.278, 0.563, 13.106], [-16.158, 2.986, 13.329], [-11.788, 0.434, 13.414], [-11.875, 3.131, 13.569], [-16.08, 0.504, 13.59], [-6.305, 1.488, 13.545], [-9.304, 4.456, 13.864], [-19.08, 4.027, 14.099], [-9.357, 1.749, 14.045], [-18.723, 1.28, 14.144], [-4.657, 2.967, 14.747], [-4.602, 0.277, 14.828], [-14.125, 0.259, 15.181], [-14.125, 3.018, 15.236], [-2.13, 4.273, 15.599], [-7.05, 4.372, 15.661], [-2.178, 1.598, 15.697], [-16.517, 1.589, 15.842], [-11.706, 1.683, 15.937], [-11.668, 4.424, 15.916], [-16.638, 4.28, 15.897], [-7.0, 1.679, 15.781], [-18.982, 2.831, 16.59], [-9.328, 3.03, 16.588], [-19.026, 0.145, 16.602], [-9.317, 0.344, 16.559], [-14.121, 1.644, 17.615], [-4.482, 1.613, 17.342], [-14.136, 4.34, 17.634], [-4.527, 4.32, 17.303], [-11.719, 0.297, 18.35], [-2.134, 0.22, 18.149], [-11.727, 3.032, 18.362], [-2.12, 2.967, 18.152], [-16.573, 0.2, 18.244], [-6.901, 0.268, 18.136], [-16.566, 2.924, 18.271], [-6.903, 3.017, 18.16], [-18.978, 1.538, 19.014], [-9.282, 1.672, 19.001], [-18.944, 4.249, 19.149], [-9.312, 4.414, 19.069], [-14.198, 2.979, 20.064], [-4.504, 2.996, 19.79], [-14.152, 0.23, 19.986], [-4.508, 0.222, 19.778]]}}, {"contact_face": "(0001)", "contact_strains_percent": [-1.6, -3.6], "area_angstrom2": 104.6, "formula": "Pd111Si130Zr36", "electron_barrier_eV": 0.46, "hole_barrier_eV": 0.66, "interface_energy_J_per_m2": 0.88, "k_mesh": [6, 2, 1], "largest_force_eV_per_angstrom": 0.052, "relaxation_settled": true, "thickest_mixed_layer_angstrom": 0.3, "contact_atoms": 147, "contact_atoms_over_3.6_angstrom_from_the_semiconductors": 112, "structure_from_the_learned_potential": {"lattice_angstrom": [[0.0, 5.44, 0.0], [-19.232, 0.0, 0.0], [7.652, 0.032, 46.598]], "species": ["Pd", "Pd", "Pd", "Pd", "Pd", "Pd", "Pd", "Pd", "Pd", "Pd", "Pd", "Pd", "Zr", "Zr", "Zr", "Zr", "Zr", "Zr", "Zr", "Zr", "Pd", "Pd", "Pd", "Pd", "Pd", "Pd", "Pd", "Pd", "Pd", "Pd", "Pd", "Pd", "Si", "Si", "Si", "Si", "Si", "Si", "Si", "Si", "Si", "Si", "Pd", "Pd", "Si", "Si", "Si", "Si", "Si", "Si", "Si", "Si", "Si", "Si", "Si", "Si", "Si", "Si", "Si", "Si", "Si", "Si", "Si", "Si", "Si", "Si", "Si", "Si", "Si", "Si", "Si", "Si", "Si", "Si", "Si", "Si", "Si", "Si", "Si", "Si", "Si", "Si", "Si", "Si", "Si", "Si", "Si", "Si", "Si", "Si", "Si", "Si", "Si", "Si", "Si", "Si", "Si", "Si", "Si", "Si", "Si", "Si", "Si", "Si", "Si", "Si", "Si", "Si", "Si", "Si", "Si", "Si", "Si", "Si", "Si", "Si", "Si", "Si", "Si", "Si", "Si", "Si", "Si", "Si", "Si", "Si", "Si", "Si", "Si", "Si", "Si", "Si", "Si", "Si", "Si", "Si", "Si", "Si", "Si", "Si", "Si", "Si", "Si", "Si", "Si", "Si", "Si", "Si", "Si", "Si", "Si", "Si", "Si", "Si", "Si", "Pd", "Si", "Si", "Si", "Si", "Si", "Si", "Si", "Si", "Si", "Pd", "Pd", "Pd", "Pd", "Pd", "Pd", "Pd", "Pd", "Pd", "Pd", "Pd", "Pd", "Zr", "Zr", "Zr", "Zr", "Zr", "Zr", "Zr", "Zr", "Pd", "Pd", "Pd", "Pd", "Pd", "Pd", "Pd", "Pd", "Pd", "Pd", "Pd", "Pd", "Pd", "Pd", "Pd", "Pd", "Pd", "Pd", "Pd", "Pd", "Pd", "Pd", "Pd", "Pd", "Zr", "Zr", "Zr", "Zr", "Zr", "Zr", "Zr", "Zr", "Pd", "Pd", "Pd", "Pd", "Pd", "Pd", "Pd", "Pd", "Pd", "Pd", "Pd", "Pd", "Pd", "Pd", "Pd", "Pd", "Pd", "Pd", "Pd", "Pd", "Zr", "Zr", "Zr", "Zr", "Pd", "Pd", "Pd", "Pd", "Zr", "Zr", "Zr", "Zr", "Pd", "Pd", "Pd", "Pd", "Pd", "Pd", "Pd", "Pd", "Pd", "Pd", "Pd", "Pd", "Pd", "Pd", "Pd", "Pd", "Pd", "Pd", "Pd", "Pd", "Pd", "Pd", "Pd", "Pd", "Zr", "Zr", "Zr", "Zr"], "cartesian_positions_angstrom": [[-2.742, 4.797, -16.245], [-12.336, 1.981, -16.221], [-9.882, 3.378, -16.208], [-0.287, 3.394, -16.216], [-14.7, 0.675, -16.213], [-17.165, 4.733, -16.199], [-17.16, 2.069, -16.197], [-12.347, 4.76, -16.179], [-7.543, 2.032, -16.168], [-5.108, 0.673, -16.175], [-7.54, 4.726, -16.161], [-2.752, 2.012, -16.158], [-5.126, 3.378, -16.102], [-14.744, 3.394, -16.104], [-0.356, 0.68, -16.087], [-9.955, 0.634, -16.045], [-1.938, 3.505, -14.031], [-11.475, 3.292, -14.022], [-16.328, 0.674, -14.021], [-6.701, 0.666, -13.905], [-18.736, 4.79, -13.824], [-13.872, 1.97, -13.822], [-4.279, 4.866, -13.804], [-9.075, 2.013, -13.791], [-6.713, 3.393, -13.792], [-18.735, 2.078, -13.762], [-13.905, 4.745, -13.752], [-9.086, 4.734, -13.643], [-4.33, 2.084, -13.631], [-16.324, 3.403, -13.59], [-11.508, 0.574, -13.494], [-1.917, 0.792, -13.472], [-15.037, 4.259, -11.667], [-13.124, 2.774, -11.648], [-0.32, 4.066, -11.654], [-17.636, 2.514, -11.637], [-5.734, 2.72, -11.612], [-3.8, 4.043, -11.601], [-7.698, 4.149, -11.593], [-11.371, 4.44, -11.579], [-9.625, 2.789, -11.58], [-2.054, 2.391, -11.57], [-15.338, 1.699, -11.414], [-17.312, 5.058, -11.371], [-5.753, 1.342, -9.69], [-7.693, 0.042, -9.661], [-3.844, 5.394, -9.647], [-13.413, 1.442, -9.632], [-9.598, 1.434, -9.637], [-0.034, 5.362, -9.624], [-15.345, 5.413, -9.578], [-17.331, 1.384, -9.567], [-11.505, 0.086, -9.545], [-1.932, 1.296, -9.542], [-5.773, 2.707, -7.742], [-7.673, 4.108, -7.728], [-9.59, 2.753, -7.696], [-3.859, 4.066, -7.705], [-13.438, 2.747, -7.681], [-11.516, 4.101, -7.674], [-1.937, 2.711, -7.669], [-0.011, 4.056, -7.677], [-15.371, 4.065, -7.657], [-17.31, 2.737, -7.651], [-13.45, 1.366, -5.77], [-9.598, 1.372, -5.778], [-5.771, 1.37, -5.788], [-1.932, 1.347, -5.758], [-17.308, 1.349, -5.756], [-11.524, 0.017, -5.758], [-7.682, 0.001, -5.779], [-3.859, -0.007, -5.777], [-0.005, -0.001, -5.767], [-15.378, 0.011, -5.758], [-11.539, 4.08, -3.846], [-7.693, 4.08, -3.846], [-3.846, 4.08, -3.846], [0.0, 4.08, -3.846], [-15.386, 4.08, -3.846], [-9.616, 2.72, -3.846], [-5.77, 2.72, -3.846], [-1.923, 2.72, -3.846], [-17.309, 2.72, -3.846], [-13.462, 2.72, -3.846], [-9.616, 1.36, -1.923], [-5.77, 1.36, -1.923], [-1.923, 1.36, -1.923], [-17.309, 1.36, -1.923], [-13.462, 1.36, -1.923], [-7.693, 0.0, -1.923], [-3.846, 0.0, -1.923], [-19.232, 0.0, -1.923], [-15.386, 0.0, -1.923], [-11.539, 0.0, -1.923], [-7.693, 4.08, 0.0], [-3.846, 4.08, 0.0], [0.0, 4.08, 0.0], [-15.386, 4.08, 0.0], [-11.539, 4.08, 0.0], [-5.77, 2.72, 0.0], [-1.923, 2.72, 0.0], [-17.309, 2.72, 0.0], [-13.462, 2.72, 0.0], [-9.616, 2.72, 0.0], [-5.77, 1.36, 1.923], [-1.923, 1.36, 1.923], [-17.309, 1.36, 1.923], [-13.462, 1.36, 1.923], [-9.616, 1.36, 1.923], [-3.846, 0.0, 1.923], [-19.232, 0.0, 1.923], [-15.386, 0.0, 1.923], [-11.539, 0.0, 1.923], [-7.693, 0.0, 1.923], [-3.846, 4.08, 3.846], [0.0, 4.08, 3.846], [-15.386, 4.08, 3.846], [-11.539, 4.08, 3.846], [-7.693, 4.08, 3.846], [-1.923, 2.72, 3.846], [-17.309, 2.72, 3.846], [-13.462, 2.72, 3.846], [-9.616, 2.72, 3.846], [-5.77, 2.72, 3.846], [-1.913, 1.374, 5.782], [-17.32, 1.367, 5.784], [-13.469, 1.346, 5.762], [-9.631, 1.354, 5.773], [-5.764, 1.353, 5.761], [0.001, -0.004, 5.789], [-15.401, -0.005, 5.778], [-11.545, -0.013, 5.776], [-7.703, 0.015, 5.741], [-3.836, 0.01, 5.758], [-7.707, 4.029, 7.598], [-5.766, 2.734, 7.667], [-3.846, 4.095, 7.675], [-13.471, 2.712, 7.674], [-15.403, 4.057, 7.698], [-11.542, 4.063, 7.706], [-1.916, 2.748, 7.709], [-9.636, 2.69, 7.717], [-17.325, 2.704, 7.735], [-19.23, 4.104, 7.746], [-7.692, 5.386, 9.484], [-13.474, 1.278, 9.535], [-3.855, 0.091, 9.537], [-5.774, 1.424, 9.615], [-15.394, 5.386, 9.637], [-11.558, 5.382, 9.656], [-1.938, 1.421, 9.651], [-9.632, 1.315, 9.655], [-17.306, 1.328, 9.668], [-0.024, 0.037, 9.693], [-7.73, 4.169, 11.513], [-7.668, 1.336, 11.499], [-13.495, 2.447, 11.528], [-3.798, 4.425, 11.56], [-15.333, 4.022, 11.573], [-5.674, 2.882, 11.582], [-17.286, 2.682, 11.583], [-2.019, 2.785, 11.597], [-0.064, 4.088, 11.603], [-11.687, 4.049, 11.616], [-9.742, 2.718, 11.633], [-6.325, 4.81, 13.48], [-13.506, 0.844, 13.475], [-3.868, 0.58, 13.508], [-1.466, 4.727, 13.627], [-15.936, 2.102, 13.649], [-11.095, 2.119, 13.658], [-8.688, 3.427, 13.763], [-15.941, 4.822, 13.76], [-18.309, 3.429, 13.761], [-1.516, 1.95, 13.782], [-11.159, 4.887, 13.8], [-6.297, 2.073, 13.803], [-18.325, 0.714, 13.89], [-13.533, 3.548, 13.983], [-8.756, 0.671, 13.988], [-3.894, 3.303, 13.997], [-5.456, 0.663, 16.002], [-15.073, 0.738, 16.022], [-0.679, 3.424, 16.08], [-10.294, 3.411, 16.097], [-12.68, 2.057, 16.134], [-3.056, 4.786, 16.132], [-17.488, 4.783, 16.138], [-17.496, 2.091, 16.139], [-0.699, 0.695, 16.148], [-7.861, 4.745, 16.17], [-7.869, 2.065, 16.171], [-15.146, 3.437, 16.174], [-5.52, 3.411, 16.184], [-10.339, 0.7, 16.206], [-12.699, 4.833, 16.211], [-3.072, 2.002, 16.203], [-11.097, 4.774, 18.553], [-6.286, 2.041, 18.525], [-1.478, 4.776, 18.518], [-15.909, 2.065, 18.517], [-13.513, 0.718, 18.53], [-8.699, 3.406, 18.531], [-3.894, 0.685, 18.524], [-18.314, 3.434, 18.511], [-15.905, 4.798, 18.517], [-11.098, 2.064, 18.538], [-6.286, 4.774, 18.53], [-1.476, 2.061, 18.537], [-13.506, 3.426, 18.582], [-8.688, 0.684, 18.588], [-3.885, 3.411, 18.581], [-18.306, 0.712, 18.566], [-11.913, 0.698, 20.896], [-7.097, 3.411, 20.887], [-2.294, 0.696, 20.888], [-16.718, 3.423, 20.881], [-14.33, 2.045, 20.915], [-9.514, 4.755, 20.922], [-4.705, 2.035, 20.914], [-19.131, 4.765, 20.909], [-16.693, 0.705, 20.91], [-11.885, 3.419, 20.923], [-7.072, 0.694, 20.919], [-2.264, 3.42, 20.915], [-14.327, 4.805, 20.912], [-9.516, 2.075, 20.921], [-4.707, 4.795, 20.918], [-19.129, 2.085, 20.912], [-15.908, 4.78, 23.281], [-11.098, 2.06, 23.285], [-6.287, 4.777, 23.285], [-1.48, 2.058, 23.284], [-13.504, 0.701, 23.282], [-8.693, 3.418, 23.286], [-3.884, 0.697, 23.285], [-18.311, 3.419, 23.283], [-13.505, 3.419, 23.288], [-8.692, 0.697, 23.291], [-3.883, 3.415, 23.289], [-18.311, 0.698, 23.288], [-11.099, 4.779, 23.29], [-6.288, 2.056, 23.288], [-1.48, 4.777, 23.287], [-15.909, 2.06, 23.286], [-15.1, 0.699, 25.67], [-10.288, 3.421, 25.674], [-5.475, 0.698, 25.676], [-0.672, 3.414, 25.683], [-12.684, 2.043, 25.649], [-7.873, 4.764, 25.655], [-3.063, 2.038, 25.657], [-17.495, 4.756, 25.656], [-12.686, 4.803, 25.654], [-7.874, 2.084, 25.655], [-3.062, 4.798, 25.657], [-17.493, 2.077, 25.661], [-10.317, 0.703, 25.654], [-5.506, 3.421, 25.654], [-0.698, 0.697, 25.658], [-15.128, 3.418, 25.654], [-11.104, 4.791, 28.036], [-6.289, 2.066, 28.029], [-1.476, 4.778, 28.05], [-15.91, 2.061, 28.048], [-13.495, 0.713, 28.033], [-8.684, 3.43, 28.041], [-3.87, 0.69, 28.044], [-18.302, 3.408, 28.059], [-15.914, 4.777, 28.029], [-11.099, 2.062, 28.035], [-6.289, 4.778, 28.043], [-1.478, 2.046, 28.052], [-13.51, 3.42, 27.989], [-8.7, 0.708, 27.995], [-3.883, 3.413, 27.993], [-18.315, 0.686, 28.008]]}, "structure_relaxed_in_r2scan": {"lattice_angstrom": [[0.0, 5.44, 0.0], [-19.232, 0.0, 0.0], [7.636, 0.033, 46.549]], "species": ["Pd", "Pd", "Pd", "Pd", "Pd", "Pd", "Pd", "Pd", "Pd", "Pd", "Pd", "Pd", "Zr", "Zr", "Zr", "Zr", "Zr", "Zr", "Zr", "Zr", "Pd", "Pd", "Pd", "Pd", "Pd", "Pd", "Pd", "Pd", "Pd", "Pd", "Pd", "Pd", "Si", "Si", "Si", "Si", "Si", "Si", "Si", "Si", "Si", "Si", "Pd", "Pd", "Si", "Si", "Si", "Si", "Si", "Si", "Si", "Si", "Si", "Si", "Si", "Si", "Si", "Si", "Si", "Si", "Si", "Si", "Si", "Si", "Si", "Si", "Si", "Si", "Si", "Si", "Si", "Si", "Si", "Si", "Si", "Si", "Si", "Si", "Si", "Si", "Si", "Si", "Si", "Si", "Si", "Si", "Si", "Si", "Si", "Si", "Si", "Si", "Si", "Si", "Si", "Si", "Si", "Si", "Si", "Si", "Si", "Si", "Si", "Si", "Si", "Si", "Si", "Si", "Si", "Si", "Si", "Si", "Si", "Si", "Si", "Si", "Si", "Si", "Si", "Si", "Si", "Si", "Si", "Si", "Si", "Si", "Si", "Si", "Si", "Si", "Si", "Si", "Si", "Si", "Si", "Si", "Si", "Si", "Si", "Si", "Si", "Si", "Si", "Si", "Si", "Si", "Si", "Si", "Si", "Si", "Si", "Si", "Si", "Si", "Si", "Pd", "Si", "Si", "Si", "Si", "Si", "Si", "Si", "Si", "Si", "Pd", "Pd", "Pd", "Pd", "Pd", "Pd", "Pd", "Pd", "Pd", "Pd", "Pd", "Pd", "Zr", "Zr", "Zr", "Zr", "Zr", "Zr", "Zr", "Zr", "Pd", "Pd", "Pd", "Pd", "Pd", "Pd", "Pd", "Pd", "Pd", "Pd", "Pd", "Pd", "Pd", "Pd", "Pd", "Pd", "Pd", "Pd", "Pd", "Pd", "Pd", "Pd", "Pd", "Pd", "Zr", "Zr", "Zr", "Zr", "Zr", "Zr", "Zr", "Zr", "Pd", "Pd", "Pd", "Pd", "Pd", "Pd", "Pd", "Pd", "Pd", "Pd", "Pd", "Pd", "Pd", "Pd", "Pd", "Pd", "Pd", "Pd", "Pd", "Pd", "Zr", "Zr", "Zr", "Zr", "Pd", "Pd", "Pd", "Pd", "Zr", "Zr", "Zr", "Zr", "Pd", "Pd", "Pd", "Pd", "Pd", "Pd", "Pd", "Pd", "Pd", "Pd", "Pd", "Pd", "Pd", "Pd", "Pd", "Pd", "Pd", "Pd", "Pd", "Pd", "Pd", "Pd", "Pd", "Pd", "Zr", "Zr", "Zr", "Zr"], "cartesian_positions_angstrom": [[-2.738, 4.805, -16.218], [-12.342, 1.968, -16.201], [-9.89, 3.363, -16.215], [-0.287, 3.408, -16.201], [-14.712, 0.667, -16.205], [-17.16, 4.733, -16.172], [-17.153, 2.066, -16.182], [-12.347, 4.748, -16.18], [-7.545, 2.03, -16.167], [-5.102, 0.669, -16.173], [-7.54, 4.717, -16.17], [-2.744, 2.022, -16.167], [-5.112, 3.377, -16.073], [-14.734, 3.382, -16.095], [-0.345, 0.696, -16.07], [-9.943, 0.625, -16.034], [-1.948, 3.502, -13.997], [-11.48, 3.296, -14.001], [-16.326, 0.677, -13.976], [-6.711, 0.67, -13.905], [-18.738, 4.769, -13.791], [-13.856, 1.941, -13.772], [-4.284, 4.867, -13.763], [-9.083, 2.031, -13.781], [-6.724, 3.395, -13.781], [-18.715, 2.066, -13.775], [-13.93, 4.725, -13.79], [-9.073, 4.74, -13.664], [-4.353, 2.074, -13.641], [-16.332, 3.393, -13.567], [-11.51, 0.563, -13.524], [-1.926, 0.787, -13.509], [-15.032, 4.266, -11.667], [-13.147, 2.834, -11.629], [-0.3, 3.996, -11.634], [-17.64, 2.55, -11.611], [-5.741, 2.731, -11.582], [-3.82, 4.027, -11.574], [-7.673, 4.124, -11.562], [-11.342, 4.437, -11.582], [-9.594, 2.807, -11.566], [-2.092, 2.373, -11.577], [-15.361, 1.693, -11.389], [-17.304, 5.095, -11.344], [-5.753, 1.33, -9.685], [-7.69, 0.043, -9.657], [-3.843, 5.39, -9.646], [-13.406, 1.451, -9.65], [-9.6, 1.428, -9.648], [-0.049, 5.354, -9.635], [-15.349, 5.432, -9.573], [-17.339, 1.381, -9.557], [-11.509, 0.081, -9.558], [-1.937, 1.296, -9.549], [-5.774, 2.705, -7.749], [-7.678, 4.105, -7.732], [-9.594, 2.751, -7.706], [-3.861, 4.064, -7.708], [-13.444, 2.741, -7.695], [-11.523, 4.099, -7.684], [-1.936, 2.708, -7.674], [-0.013, 4.057, -7.686], [-15.375, 4.07, -7.671], [-17.312, 2.734, -7.653], [-13.452, 1.366, -5.777], [-9.602, 1.372, -5.784], [-5.772, 1.369, -5.791], [-1.934, 1.348, -5.762], [-17.31, 1.349, -5.758], [-11.527, 0.013, -5.765], [-7.684, -0.001, -5.782], [-3.858, -0.01, -5.781], [-0.007, -0.002, -5.774], [-15.378, 0.01, -5.764], [-11.539, 4.08, -3.846], [-7.693, 4.08, -3.846], [-3.846, 4.08, -3.846], [0.0, 4.08, -3.846], [-15.386, 4.08, -3.846], [-9.616, 2.72, -3.846], [-5.77, 2.72, -3.846], [-1.923, 2.72, -3.846], [-17.309, 2.72, -3.846], [-13.462, 2.72, -3.846], [-9.616, 1.36, -1.923], [-5.77, 1.36, -1.923], [-1.923, 1.36, -1.923], [-17.309, 1.36, -1.923], [-13.462, 1.36, -1.923], [-7.693, 0.0, -1.923], [-3.846, 0.0, -1.923], [-19.232, 0.0, -1.923], [-15.386, 0.0, -1.923], [-11.539, 0.0, -1.923], [-7.693, 4.08, 0.0], [-3.846, 4.08, 0.0], [0.0, 4.08, 0.0], [-15.386, 4.08, 0.0], [-11.539, 4.08, 0.0], [-5.77, 2.72, 0.0], [-1.923, 2.72, 0.0], [-17.309, 2.72, 0.0], [-13.462, 2.72, 0.0], [-9.616, 2.72, 0.0], [-5.77, 1.36, 1.923], [-1.923, 1.36, 1.923], [-17.309, 1.36, 1.923], [-13.462, 1.36, 1.923], [-9.616, 1.36, 1.923], [-3.846, 0.0, 1.923], [-19.232, 0.0, 1.923], [-15.386, 0.0, 1.923], [-11.539, 0.0, 1.923], [-7.693, 0.0, 1.923], [-3.846, 4.08, 3.846], [0.0, 4.08, 3.846], [-15.386, 4.08, 3.846], [-11.539, 4.08, 3.846], [-7.693, 4.08, 3.846], [-1.923, 2.72, 3.846], [-17.309, 2.72, 3.846], [-13.462, 2.72, 3.846], [-9.616, 2.72, 3.846], [-5.77, 2.72, 3.846], [-1.912, 1.373, 5.786], [-17.318, 1.369, 5.789], [-13.466, 1.349, 5.767], [-9.63, 1.356, 5.783], [-5.763, 1.351, 5.766], [0.003, -0.005, 5.794], [-15.399, -0.003, 5.784], [-11.542, -0.016, 5.783], [-7.701, 0.012, 5.748], [-3.834, 0.009, 5.761], [-7.702, 4.025, 7.606], [-5.762, 2.727, 7.679], [-3.845, 4.09, 7.676], [-13.472, 2.724, 7.674], [-15.406, 4.064, 7.71], [-11.535, 4.066, 7.717], [-1.913, 2.745, 7.716], [-9.629, 2.684, 7.742], [-17.324, 2.707, 7.742], [-19.232, 4.109, 7.759], [-7.688, 5.367, 9.496], [-13.478, 1.295, 9.532], [-3.855, 0.088, 9.537], [-5.77, 1.421, 9.627], [-15.388, 5.391, 9.654], [-11.572, 5.389, 9.663], [-1.944, 1.428, 9.661], [-9.627, 1.288, 9.666], [-17.306, 1.329, 9.673], [-0.024, 0.052, 9.7], [-7.732, 4.148, 11.528], [-7.706, 1.359, 11.465], [-13.507, 2.438, 11.53], [-3.802, 4.428, 11.557], [-15.347, 4.002, 11.568], [-5.679, 2.892, 11.587], [-17.311, 2.709, 11.564], [-2.009, 2.806, 11.587], [-0.052, 4.079, 11.585], [-11.696, 4.032, 11.584], [-9.758, 2.742, 11.648], [-6.335, 4.811, 13.537], [-13.491, 0.85, 13.491], [-3.857, 0.575, 13.52], [-1.436, 4.729, 13.654], [-15.934, 2.09, 13.672], [-11.072, 2.113, 13.708], [-8.685, 3.448, 13.763], [-15.925, 4.797, 13.763], [-18.291, 3.421, 13.767], [-1.508, 1.942, 13.759], [-11.154, 4.892, 13.76], [-6.306, 2.09, 13.786], [-18.303, 0.708, 13.897], [-13.51, 3.549, 13.97], [-8.754, 0.685, 13.985], [-3.862, 3.304, 13.979], [-5.46, 0.651, 15.998], [-15.078, 0.752, 16.011], [-0.684, 3.428, 16.064], [-10.306, 3.417, 16.086], [-12.679, 2.067, 16.165], [-3.055, 4.776, 16.153], [-17.478, 4.782, 16.154], [-17.485, 2.097, 16.161], [-0.694, 0.698, 16.163], [-7.86, 4.744, 16.183], [-7.867, 2.065, 16.176], [-15.13, 3.452, 16.193], [-5.514, 3.396, 16.175], [-10.329, 0.7, 16.216], [-12.692, 4.843, 16.204], [-3.066, 1.995, 16.195], [-11.102, 4.78, 18.549], [-6.286, 2.046, 18.519], [-1.478, 4.777, 18.517], [-15.908, 2.064, 18.519], [-13.515, 0.715, 18.534], [-8.702, 3.412, 18.522], [-3.896, 0.689, 18.528], [-18.317, 3.432, 18.512], [-15.906, 4.798, 18.525], [-11.099, 2.068, 18.537], [-6.285, 4.779, 18.522], [-1.482, 2.061, 18.532], [-13.508, 3.428, 18.566], [-8.687, 0.691, 18.573], [-3.885, 3.414, 18.558], [-18.306, 0.714, 18.553], [-11.915, 0.704, 20.894], [-7.097, 3.416, 20.881], [-2.294, 0.699, 20.888], [-16.719, 3.425, 20.879], [-14.33, 2.044, 20.91], [-9.517, 4.755, 20.912], [-4.709, 2.034, 20.905], [-19.134, 4.763, 20.903], [-16.69, 0.706, 20.906], [-11.881, 3.421, 20.915], [-7.069, 0.695, 20.909], [-2.263, 3.42, 20.904], [-14.328, 4.806, 20.909], [-9.517, 2.078, 20.912], [-4.709, 4.797, 20.906], [-19.134, 2.086, 20.902], [-15.908, 4.78, 23.271], [-11.098, 2.061, 23.274], [-6.291, 4.778, 23.272], [-1.483, 2.059, 23.271], [-13.504, 0.702, 23.274], [-8.693, 3.419, 23.269], [-3.886, 0.698, 23.272], [-18.311, 3.42, 23.271], [-13.505, 3.422, 23.274], [-8.694, 0.699, 23.277], [-3.885, 3.418, 23.268], [-18.312, 0.7, 23.272], [-11.099, 4.782, 23.274], [-6.29, 2.058, 23.269], [-1.482, 4.779, 23.271], [-15.91, 2.061, 23.271], [-15.099, 0.701, 25.649], [-10.289, 3.424, 25.653], [-5.476, 0.698, 25.649], [-0.672, 3.416, 25.66], [-12.68, 2.041, 25.635], [-7.871, 4.761, 25.636], [-3.063, 2.035, 25.636], [-17.49, 4.753, 25.639], [-12.681, 4.803, 25.637], [-7.872, 2.084, 25.637], [-3.061, 4.798, 25.636], [-17.49, 2.077, 25.64], [-10.319, 0.704, 25.638], [-5.509, 3.419, 25.631], [-0.702, 0.695, 25.636], [-15.128, 3.419, 25.636], [-11.103, 4.791, 28.017], [-6.289, 2.062, 28.002], [-1.482, 4.78, 28.018], [-15.914, 2.063, 28.021], [-13.496, 0.71, 28.004], [-8.687, 3.428, 28.016], [-3.876, 0.69, 28.015], [-18.306, 3.41, 28.029], [-15.912, 4.779, 28.004], [-11.1, 2.064, 28.016], [-6.293, 4.774, 28.014], [-1.484, 2.045, 28.013], [-13.511, 3.421, 27.979], [-8.7, 0.709, 27.979], [-3.885, 3.414, 27.974], [-18.316, 0.688, 27.989]]}}], "notes_on_the_results": {"notes": ["in 1 of its 2 cells the two crystals have mixed, so the interface isn't abrupt: the barrier there is that of the mixed layer found, and not of the contact's own crystal and face, and the interface energy includes the heat of that reaction, as far as this thin cell and short search let it go", "the search could add or remove atoms at the chemical potentials given, as if from a reservoir, and the interface energy includes what that gained; had the two crystals been their only source, with pure elements left over, the same cells would give 1.10 J/m², or less if those elements reacted in turn"]}, "run_times": ["structure search with the learned potential PET-MAD, 2 runs (211 to 277 atoms): 1,594 to 1,881 s each on 16 vCPUs (AMD EPYC).", "r²SCAN relaxation in our DFT code (211 atoms): 632 s on 16 vCPUs (AMD EPYC).", "r²SCAN single point in our DFT code (211 atoms): 392 s on 60 vCPUs (AMD EPYC).", "r²SCAN relaxation in our DFT code (277 atoms): 571 s on 60 vCPUs (Intel Xeon).", "r²SCAN single point in our DFT code (277 atoms): 356 s on 60 vCPUs (AMD EPYC)."]}